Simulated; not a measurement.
{"formula": "Nb4Ru5In", "space_group": "P4/mmm", "property": "optical response and colour of a metal", "method": {"name": "r²SCAN", "program": "dft", "known_error": "In our tests on 21 metals, its reflectance near 633 nm missed the measured one by 4 percentage points in the median, but by 19 to 28 in copper, TiN and AuAl₂, and in an earlier test by 38 in VN."}, "notes": ["The spectrum is that of independent particles, without local fields or spin–orbit coupling. The free electrons' damping isn't calculated, but taken as 0.1 eV. The transitions between bands are smeared by 0.1 eV, and their lifetimes, which would smooth peaks and dips, are left out.", "A reflectance is a flat surface's at normal incidence, and the colour is that of its mirror reflection in daylight. They and ε are means over polarisations. The film is free-standing and has that mean ε, and the sunlight is AM1.5G. The sphere is far smaller than the wavelength, and a value for a range is a mean over photon energy.", "These are the figures of the magnetic order that is given, and can change much with that order. The plasma energy and colour can be far off if the moments are false.", "The lowest plasmon is taken as the first energy at which ε₁ rises through zero with an ε₂ under 2, or under 5 if that zero is sharp. The strongest peak of energy loss can lie far higher. Over 8 eV ε₁ often grazes zero, so the plasmon can be many eV wide, and another zero could have counted. Its energy hasn't been tested against measurement."], "caution": "The crystal's structure or ground state is in some doubt; see the notes after the results.", "structure": {"cell": {"a": 3.193, "c": 15.657}, "sites": [["Nb", "2g", 0, 0, 0.0991], ["Nb", "2g", 0, 0, 0.2985], ["Ru", "1c", 0.5, 0.5, 0], ["Ru", "2h", 0.5, 0.5, 0.1972], ["Ru", "2h", 0.5, 0.5, 0.3905], ["In", "1b", 0, 0, 0.5]], "relaxed_in": "r²SCAN", "starting_structure": "a calculated one from the Alexandria database"}, "values": {"unscreened_plasma_energy_of_free_electrons_eV": 3.74, "least_unscreened_plasma_energy_over_polarisations_eV": 1.36, "polarisation_of_plasmon_and_onset": "across c", "lowest_plasmon_eV": 11.34, "interband_onset_eV": null, "reflectance_percent": {"450 nm": 60, "550 nm": 57, "633 nm": 55, "650 nm": 54}, "permittivity_at_633_nm": {"ε1": 18, "ε2": 29}, "interband_ε2": {"0.5 eV": 82, "0.75 eV": 50, "1 eV": 31, "1.25 eV": 25, "1.5 eV": 23, "2 eV": 30, "3 eV": 28, "5 eV": 16}, "colour_CIELAB": {"L*": 80, "a*": -1, "b*": -2, "C*": 2}, "sunlight_absorbed_by_an_opaque_piece_percent": 42, "daylight_through_a_10_nm_film_percent": 13, "width_of_hyperbolic_range_eV": 0.0, "absorption_of_a_small_sphere_in_water_um2_per_um3": {"400 to 700 nm": 7.3, "700 to 1350 nm": 4.5}, "mean_interband_ε2_from_800_to_2500_nm": 39}, "ground_state": {"method": "r²SCAN", "program": "dft", "energy_above_hull_meV_per_atom": 67, "magnetic_order": "ferromagnetic", "kind_of_order_is_decided_in_this_method": false}, "notes_on_the_results": {"notes": ["The free electrons' plasma energy is 3.74 eV (4.5 across c and 1.4 along c). The plasmon is given for light polarised across c, where the crystal conducts best. That polarisation's ε₁ first rises through zero at 1.13 eV, but with an ε₂ of 22 that is too damped to count as a plasmon. The lowest zero that is sharp, or has little loss, is the plasmon at 11.34 eV.", "Up to 8 eV, the mean ε₂ of the transitions between bands has a local peak of 33 at 2.7 eV. For light polarised across c, the ε₂ of the transitions between bands is already over 1 at 0.3 eV, the lowest energy that is looked at, so no onset is given. A clear window, in which it stays under 1 just above the plasmon, is looked for only where the plasmon lies under 5 eV.", "At 633 nm, depending on the polarisation, it reflects 52% across c and 59% along c, a contrast of 7 points.", "The absorption of a small sphere of it in water has no strong, clear peak between 0.5 and 5 eV, but rises to 32 μm² per μm³ by 5 eV. The sphere's plasmon needs ε₁ near −3.5 and a small ε₂.", "From 0.3 eV, the lowest energy that is looked at, to 0.80 eV, ε₁ is negative for one polarisation and positive for another, and that is the widest of several such stretches. But to count as hyperbolic it has to be larger in size than ε₂ in both, and no such range is 0.05 eV wide. Within that stretch it comes nearest at 0.37 eV, where ε is −139 + 135i across c and 73 + 99i along c.", "The remaining notes are on the crystal's structure and ground state.", "The magnetic order is undecided, since the lowest states are too close to rank with confidence. DFT often gives a metal weak moments that the real one lacks, so this one's may not be real.", "The ground state leaves out spin–orbit coupling, which is strong on Ru, and can change or remove the moments, and with them the order and any gap."]}, "run_times": {"this_property": ["r²SCAN single point with independent-particle optics (10 atoms, 576 k-points, 288-point k-mesh for the optics, 172 bands, k·p interpolation between the k-points, spin-polarised): 59 s on 16 vCPUs (AMD EPYC)."]}}